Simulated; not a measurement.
{"formula": "Rb2CaP2O6", "space_group": "R-3m", "property": "band gap under pressure", "method": {"name": "r²SCAN, from cells of slightly less and more volume with the shape and atoms relaxed, at 0 K", "program": "dft", "known_error": "In our tests of r²SCAN on nine mostly stiff crystals without moments, the gap's dE/d ln V was on average 1.0 eV from the measured one and its dE/dP 7 meV per GPa, though a soft crystal's error per GPa can be many times that."}, "notes": ["The remaining notes are on the crystal's structure and ground state.", "The gap in r²SCAN is typically 20 to 30% too narrow, by our tests."], "structure": {"cell": {"a": 5.883, "c": 17.136}, "sites": [["Rb", "6c", 0, 0, 0.2281], ["Ca", "3a", 0, 0, 0], ["P", "6c", 0, 0, 0.4362], ["O", "18h", 0.1445, 0.8555, 0.5889]], "relaxed_in": "r²SCAN", "starting_structure": "a calculated one from the Alexandria database"}, "values": {"gap_slope_with_pressure_meV_per_GPa": 50.4, "gap_slope_with_log_volume_eV": -3.55, "least_direct_gap_slope_with_log_volume_eV": -4.35, "hydrostatic_bulk_modulus_GPa": 70.5}, "ground_state": {"method": "r²SCAN", "program": "dft", "energy_above_hull_meV_per_atom": 0, "band_gap_eV": 5.55, "magnetic_order": "none"}, "notes_on_the_results": {"notes": ["With 2% less and more volume (steps of 0.02 in ln V), and the shape and atoms relaxed, the pressure changes by +1.48 and −1.34 GPa, which is a bulk modulus of 70.5 GPa. Each 1% of volume changes a by 0.28% and c by 0.44%.", "The r²SCAN gap changes by +68 meV when squeezed and by −74 meV when stretched, so dE/d ln V is −3.55 eV and dE/dP is 50.4 meV per GPa.", "The least direct gap changes by +87 meV when squeezed and by −87 meV when stretched, so its dE/d ln V is −4.35 eV and its dE/dP is 61.7 meV per GPa."]}, "run_times": {"this_property": ["r²SCAN relaxation in a fixed cell, 7 runs (11 atoms, 245 k-points): from 5 s (1 step) to 14 s (4 steps) on 16 vCPUs (Intel Xeon), summing to 72 s.", "r²SCAN single point with band energies, 3 runs (11 atoms, 4×4×4 k-mesh, bands at 29 k-points): 7 to 10 s each on 4 vCPUs (Intel Xeon), summing to 27 s.", "Together these used 21 vCPU-minutes."]}}